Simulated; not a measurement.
{"molecule": "B(OH)3", "what": "The cross section and rate for the ionisation of trihydroxyborane by electrons, with its polarisability, in the gas", "formula": "H3BO3", "ligands": {"OH": "hydroxo"}, "about": "Each species is calculated as one molecule in vacuum, in its lowest form found. Molecules are chosen to fill series, and some have never been made.", "series": ["The ions of M(OH)3, in the gas", "The ions of B(OH)2X, in the gas", "The ions of BX3, in the gas", "The ions of BH₃₋ₙ(OH)ₙ, in the gas", "The ions of BMe₃₋ₙ(OH)ₙ, in the gas", "The ions of BF₃₋ₙ(OH)ₙ, in the gas", "The ions of BCl₃₋ₙ(OH)ₙ, in the gas", "The ions of B(OH)ₙ, in the gas"], "method": {"structure": "The lowest form found of the neutral, a singlet, from starts that the learned potential OrbMol-v2 proposed. It was relaxed in ωB97X-D3(BJ), in PySCF.", "cross_section": "The binary-encounter-Bethe (BEB) model of Kim and Rudd (Phys. Rev. A 50, 3954), a formula with no fitted constant, on the binding and kinetic energies of Hartree–Fock orbitals from PySCF 2.15.1. Those are in def2-TZVP. The level with the largest share (100%) of the orbital that ωB97X-D3(BJ)'s ion lacks is moved to ωB97M-V's vertical ionisation energy, as is any that lies above that, and the others keep Hartree–Fock's energies, which are often too deep. The rates depend strongly on those levels, so they're rougher than the peak. It's the total over all the ions that a collision gives, but leaves out excitation followed by autoionisation. Orbitals of like energies are listed together.", "on_G₀W₀'s_levels": "The same sum, on ωB97X-D3(BJ)'s orbitals in that basis, with their binding energies from PySCF's G₀W₀ (density-fitted, by analytic continuation), and with no level moved. Each estimates a band of the photoelectron spectrum, without spin–orbit coupling, though beyond about 20 eV a real band often breaks up into satellites. Levels that DFT puts deeper than 40 eV only keep DFT's energies, and are marked so. A level's make-up is Löwdin's, in the free atoms' orbitals.", "dipole_and_polarisability": "ωB97M-V without its VV10 term, in PySCF, with all electrons in x2c-TZVPPall and diffuse functions. The polarisability is the electronic part alone, from the dipole in small static fields."}, "checks_against_measurements": ["On 13 measured peak cross sections of main-group molecules (etchants, CO2 and halides of Si, Ga, Ge and Sn), BEB on Hartree–Fock's levels is off by a mean of 1.54 Å² (20.6%), and it misses the limits that were set beforehand (20% in values, 50% in their differences, and 85% of those with the right sign). Its mean signed error is -9.8%, and its largest is 3.71 Å². Its differences between related molecules are 38% off, and 10 of the 11 that are clearly not zero have the right sign. On those 13, BEB on G₀W₀'s levels is off by 22.7%, and misses the limits too. On 7 more (alcohols, oxides of nitrogen and C2H2), which are too few to judge, the two are off by 12.5% and 20.6%, or 16.1% and 19.5% with a rough value for SiMe4.", "The rates, and the cross sections away from the peak, aren't checked.", "On 240 measured photoelectron bands up to 20 eV, of 50 small closed-shell molecules with no metal (matched in order), G₀W₀ is off by a mean of 0.24 eV (1.6%) and at most 1.0 eV, which passes the limit of 3% that was set beforehand. On 58 measured first bands of closed shells, many with heavy atoms, G₀W₀ is off by a mean of 0.15 eV (1.3%) and at most 0.5 eV, which passes the limit of 3% that was set beforehand. Radicals' aren't checked.", "On 16 measured polarisabilities (of hydrides, halides, three metallocenes and OsO4), ωB97M-V is off by a mean of 0.31 Å³ (3.6%), which passes the limit of 6% that was set beforehand, as do its trends. It had no case like this one, so this counts as unchecked."], "vertical_ionisation_energy_eV": {"ωB97M-V": 12.21, "PBE0-D3(BJ)": 11.95, "r²SCAN-D4": 11.67, "B2GP-PLYP-D3(BJ)": 12.41, "CCSD(T)": 12.48}, "Hartree–Fock_orbitals_[binding_eV,kinetic_eV,electrons]": [[13.8, 61.8, 4, "moved to the ionisation energy"], [15.5, 62.9, 6], [16.3, 49.7, 2], [20.0, 51.3, 4], [21.2, 54.1, 2], [36.7, 74.0, 4], [38.1, 69.0, 2], [208.6, 296.6, 2], [559.7, 794.3, 6]], "BEB_cross_section_Å²": {"15 eV": 0.308, "20 eV": 1.35, "30 eV": 3.5, "50 eV": 5.67, "70 eV": 6.48, "100 eV": 6.72, "200 eV": 5.84, "500 eV": 3.68, "1000 eV": 2.3}, "its_peak": {"eV": 97, "Å²": 6.72}, "BEB_rate_coefficient_for_Maxwellian_electrons_m³_per_s": {"kT = 2 eV": {"value": 4.6e-17, "with_the_methods'_highest_and_lowest_ionisation_energies": [4.1e-17, 6.1e-17]}, "kT = 3 eV": {"value": 5.5e-16, "with_the_methods'_highest_and_lowest_ionisation_energies": [5.1e-16, 6.6e-16]}, "kT = 5 eV": {"value": 5e-15, "with_the_methods'_highest_and_lowest_ionisation_energies": [4.7e-15, 5.5e-15]}, "kT = 10 eV": {"value": 3.4e-14, "with_the_methods'_highest_and_lowest_ionisation_energies": [3.3e-14, 3.5e-14]}}, "on_G₀W₀'s_levels": {"G₀W₀_levels_[binding_eV,kinetic_eV,electrons,make-up]": [[12.5, 63.3, 4, "99% O 2p"], [14.1, 64.4, 6, "89% O 2p"], [15.0, 48.2, 2, "75% O 2p, 23% B 2p"], [18.8, 52.7, 4, "71% O 2p"], [19.8, 55.0, 2, "72% O 2p"], [31.9, 74.7, 4, "70% O 2s"], [33.1, 69.3, 2, "66% O 2s"], [188.0, 296.1, 2, "99% B 1s", "DFT's"], [523.1, 793.8, 6, "100% O 1s", "DFT's"]], "BEB_cross_section_Å²": {"15 eV": 0.36, "20 eV": 1.66, "30 eV": 3.99, "50 eV": 6.33, "70 eV": 7.16, "100 eV": 7.37, "200 eV": 6.35, "500 eV": 3.98, "1000 eV": 2.48}, "its_peak": {"eV": 94, "Å²": 7.38}, "BEB_rate_coefficient_for_Maxwellian_electrons_m³_per_s": {"kT = 2 eV": 5.2e-17, "kT = 3 eV": 6.5e-16, "kT = 5 eV": 5.8e-15, "kT = 10 eV": 3.9e-14}, "agreement": "Its first level, at 12.48 eV, is 2% above ωB97M-V's vertical ionisation energy. Its peak is 10% above that on Hartree–Fock's levels, and its rate at kT = 3 eV is 18% above theirs."}, "in_ωB97M-V": {"dipole_moment_D": 0.01, "mean_polarisability_Å³": 4.18}, "atoms_in_ωB97X-D3(BJ)_Å": "B 0.000 0.000 0.000; O 0.030 -0.946 0.994; H -0.233 -0.587 1.845; O 0.346 -0.342 -1.283; H 0.589 -1.268 -1.360; O -0.374 1.288 0.289; H -0.355 1.855 -0.486", "run_times": ["ωB97X-D3(BJ) relaxations of a neutral species, with its vibrations, and its single points in four functionals and with spin–orbit coupling, and its ions at that structure, its Hartree–Fock orbitals and its dipole in small fields, in PySCF (7 atoms): 126 s on 4 vCPUs (AMD EPYC).", "ωB97X-D3(BJ) single points of a neutral and its cation, with the neutral's Hartree–Fock orbitals and G0W0 levels, in PySCF (7 atoms): 16 s on 4 vCPUs (AMD EPYC)."]}